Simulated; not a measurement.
{"formula": "Ta4Nb2Fe7", "space_group": "R-3m", "property": "orbital make-up of the electronic states", "method": {"name": "r²SCAN, with Löwdin's projections of the states", "program": "our DFT code", "known_error": "In our tests on 61 crystals, our DFT code and VASP agreed within 0.05 eV on a centre and 1 point on a share nine times in ten, but another choice of orbitals often changes a share by 10 to 60% of itself, and typically moves a centre by 0.1 eV, or by 0.3 for an early metal's d and 0.7 for a metal's p."}, "notes": ["Our DFT code projects the states on free atoms' orbitals, made orthogonal by Löwdin's method, and our own script averages over energy, so counts and shares are approximate.", "A shell's centre is the mean energy of the middle 80% of its filled states, over all its element's atoms, and its marks are the means around their 10% and 90% points. Its count includes its share of the bonds, so a formally empty shell has one too.", "Energies are from the Fermi level, and states are counted down to −12 eV, or −17 for Ta 5d and Nb 4d. A shell may have gaps between its marks, so its centre is a mean and needn't be a level. Weight in a distant band can pull a mark far out, and the centre too.", "Densities of states are of both spins, and are converged to about 5%, except beside narrow peaks and in dips. Those at the Fermi level are averaged over about 0.1 eV, so beside a steep edge they take in its tail.", "The rest of the states lies in shells that aren't named, such as most elements' outer s, or in no orbital, as between the atoms. Most metals' empty p shells aren't projected on, so their neighbours' counts and shares take in part of that weight.", "These states are calculated without spin–orbit coupling, which would split Ta 5d.", "The remaining notes are on the crystal's structure and ground state.", "r²SCAN puts the magnetic metals Cr, Fe and Co too low in energy beside many of their compounds, so one that has been made can seem unstable, most of all where that element is among its competing phases.", "A non-collinear magnetic order, of which none was calculated, may be lower.", "r²SCAN can give a metal moments that are too large, or that the real one lacks, and can choose the wrong order."], "structure": {"cell": {"a": 4.901, "c": 26.914}, "sites": [["Ta", "6c", 0, 0, 0.168], ["Ta", "6c", 0, 0, 0.4519], ["Nb", "6c", 0, 0, 0.3482], ["Fe", "3a", 0, 0, 0], ["Fe", "18h", 0.1662, 0.8338, 0.7419]], "relaxed_in": "r²SCAN", "starting_structure": "a calculated one, made by putting other elements into a structure from the Materials Project or the Crystallography Open Database and relaxing it with the learned potential PET-OMat"}, "values": {"filled_shells": {"Ta 5d": {"electrons_per_atom": 4.1, "centre_eV": -2.3, "lower_mark_eV": -4.6, "upper_mark_eV": -0.6}, "Nb 4d": {"electrons_per_atom": 4.4, "centre_eV": -2.19, "lower_mark_eV": -4.6, "upper_mark_eV": -0.3}, "Fe 3d": {"electrons_per_atom": 6.7, "centre_eV": -2.57, "lower_mark_eV": -4.4, "upper_mark_eV": -0.9}}, "states_at_the_fermi_level_per_eV_per_atom": 0.79, "mean_states_per_eV_per_atom_in_ranges_from_the_fermi_level": {"−1.5 to 0 eV": 1.14, "−0.3 to 0 eV": 0.83, "0 to 0.3 eV": 0.72, "0 to 1.5 eV": 0.89}, "shares_at_the_fermi_level_percent": {"Fe 3d": 39, "Ta 5d": 26, "Nb 4d": 24, "the rest": 11}, "states_at_the_fermi_level_per_eV_per_atom_of_its_element": {"Ta 5d": 0.67, "Nb 4d": 1.23, "Fe 3d": 0.58}}, "ground_state": {"method": "r²SCAN", "program": "our DFT code", "energy_above_hull_meV_per_atom": 3, "magnetic_order": "antiferromagnetic"}, "notes_on_the_results": {"notes": ["Within 1.5 eV of the Fermi level the density of states, per eV and atom and averaged over about 0.1 eV, is highest (1.78) at −1.35 eV. Within 1.5 eV of the Fermi level it is lowest (0.71) at +0.15 eV."]}, "run_times": {"this_property": ["Our DFT code, r²SCAN single point with density of states (26 atoms, 9×9×9 k-mesh, 16×16×16 k-mesh for the density of states, spin-polarised): 10 min on 16 vCPUs (AMD EPYC)."]}}